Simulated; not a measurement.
{"formula": "Pr4C2Cl5", "space_group": "Immm", "property": "optical response and colour of a metal", "method": {"name": "r²SCAN", "program": "our DFT code", "known_error": "In our tests on 21 metals, its reflectance near 633 nm missed the measured one by 4 percentage points in the median, but by 19 to 28 in copper, TiN and AuAl₂, and in an earlier test by 38 in VN."}, "notes": ["The spectrum is that of independent particles, without local fields or spin–orbit coupling. The free electrons' damping isn't calculated, but taken as 0.1 eV. The transitions between bands are smeared by 0.1 eV, and their lifetimes, which would smooth peaks and dips, are left out.", "A reflectance is a flat surface's at normal incidence, and the colour is that of its mirror reflection in daylight. They and ε are means over polarisations. The film is free-standing and has that mean ε, and the sunlight is AM1.5G. The sphere is far smaller than the wavelength, and a value for a range is a mean over photon energy. The dip is the lowest clear local minimum from 390 to 750 nm, and its place is only rough.", "The lowest plasmon is taken as the first energy at which ε₁ rises through zero with an ε₂ under 2, or under 5 if that zero is sharp. The strongest peak of energy loss can lie far higher.", "The remaining notes are on the crystal's structure and ground state.", "Pr is calculated as trivalent, with its 4f electrons held in the core, so their moment and levels are left out. Its PAW file is pslibrary's, regenerated with an added f projector that was set by agreement with VASP."], "caution": "The crystal's structure or ground state is in some doubt; see the notes after the results.", "values": {"unscreened_plasma_energy_of_free_electrons_eV": 1.97, "least_unscreened_plasma_energy_over_polarisations_eV": 0.4, "polarisation_of_plasmon_and_onset": "along a", "lowest_plasmon_eV": 1.22, "interband_onset_eV": null, "width_of_clear_window_above_plasmon_eV": 0.49, "reflectance_percent": {"450 nm": 34, "550 nm": 29, "633 nm": 30, "650 nm": 29}, "permittivity_at_633_nm": {"ε1": 9.2, "ε2": 4.6}, "dip_in_reflectance": {"wavelength_nm": 520, "reflectance_percent": 26}, "interband_ε2": {"0.5 eV": 5.8, "0.75 eV": 2.4, "1 eV": 1.1, "1.25 eV": 0.28, "1.5 eV": 0.5, "2 eV": 4.6, "3 eV": 11, "5 eV": 1.2}, "colour_CIELAB": {"L*": 61, "a*": 8, "b*": -7, "C*": 10}, "sunlight_absorbed_by_an_opaque_piece_percent": 70, "daylight_through_a_10_nm_film_percent": 53, "width_of_hyperbolic_range_eV": 0.86, "absorption_of_a_small_sphere_in_water_um2_per_um3": {"400 to 700 nm": 11, "700 to 1350 nm": 6.0}, "mean_interband_ε2_from_800_to_2500_nm": 1.6}, "structure": {"cell": {"a": 3.909, "b": 7.878, "c": 17.403}, "sites": [["Pr", "4g", 0, 0.2865, 0], ["Pr", "4i", 0, 0, 0.3281], ["C", "4i", 0, 0, 0.4595], ["Cl", "2b", 0, 0.5, 0.5], ["Cl", "8l", 0, 0.2263, 0.1678]], "relaxed_in": "r²SCAN", "starting_structure": "a calculated one from the Materials Project"}, "ground_state": {"method": "r²SCAN", "program": "our DFT code", "energy_above_hull_meV_per_atom": 0, "magnetic_order_without_4f_moments": "none"}, "notes_on_the_results": {"notes": ["The free electrons' plasma energy is 1.97 eV (3.3 along a, 0.9 along b and 0.4 along c). The plasmon is given for light polarised along a, where the crystal conducts best. With the transitions between bands, the lowest plasmon lies at 1.22 eV, where that polarisation's ε₁ rises through zero and ε₂, with the free electrons' part, is 0.70. By axis, the lowest plasmons are: 1.22 eV along a, none under 8 eV (a zero at 0.34 eV is too damped) along b and 4.21 eV along c.", "Up to 8 eV, the mean ε₂ of the transitions between bands has local peaks of 13 at 2.9 eV and 1.9 at 5.2 eV. For light polarised along a, the ε₂ of the transitions between bands is already over 1 at 0.3 eV, the lowest energy that is looked at, so no onset is given. But it falls under 1 higher up. Counting only energies below 5 eV, it stays there longest from 0.60 eV, and that stretch ends at 1.71 eV. It stays under 1 from the plasmon up to 1.71 eV, which is a clear window of 0.49 eV.", "At 633 nm, depending on the polarisation, it reflects 31% along a, 26% along b and 33% along c, a contrast of 7 points.", "Between 0.5 and 5 eV, a small sphere of it in water absorbs with its most prominent peak at 3.82 eV, where its cross-section for each volume is 97 μm² per μm³ and ε is −3.0 + 1.9i for the polarisation that absorbs most. The sphere's plasmon needs ε₁ near −3.5 and a small ε₂.", "From 0.3 eV, the lowest energy that is looked at, to 1.16 eV the crystal is hyperbolic: ε₁ is negative for one polarisation and positive for another, and in both larger in size than ε₂. The loss matters least at 0.76 eV, where ε is −12 + 2.7i along a, 6.0 + 0.33i along b and 1.8 + 6.2i along c. Its upper end is set by the negative ε₁, and just beyond it ε is −0.78 + 0.79i along a.", "Its free electrons move almost only along one direction. Such a metal often opens a gap by a Peierls distortion, which needs a larger cell or less symmetry than the relaxation allows. The 4f electrons of Pr are held in the core, so every transition from or to them is missing.", "The remaining notes are on the crystal's structure and ground state.", "Learned potentials relaxed some other structures of this formula and put them higher, and DFT didn't calculate them, so one may still be lower."]}, "run_times": {"this_property": ["Our DFT code, r²SCAN single point with independent-particle optics (11 atoms, 240 k-points, 95 empty bands): 27 min on 4 vCPUs (AMD EPYC)."]}}